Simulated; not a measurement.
{"material": "amorphous Ga₃₉Zn₃₃In₂₈ oxide", "family": "amorphous oxide semiconductors", "design": {"base": "Zn", "second": "In", "second_percent": 28, "third": "Ga", "third_percent": 39, "fourth": null, "fourth_percent": 0}, "nominal_atomic_percent": {"Ga": 16.7, "In": 11.99, "O": 57.17, "Zn": 14.13}, "method": "The learned potential PET-MAD-S 1.6 cooled 6 melts of about 99 atoms (starting temperature 3000 to 3500 K) at 66 to 76 K/ps, with its pressure corrected to DFT's, to 45% of their starting temperature, and then to 300 K in a few ps. r²SCAN+rVV10 then relaxed each glass's atoms and volume at 0 K. Springs kept the hot anions from pairing. So fast a quench leaves more disorder than a real glass has, and the composition may really crystallise or unmix. VASP then calculated the cells in r²SCAN+rVV10 at one k-point, without spin. A cell counts as relaxed if no force is over 0.15 eV/Å. A learned potential proposes how the ions follow a strain or a field, and directions in which it slides are pinned. That can leave one cell's modulus a fifth too high. The moduli are Voigt's averages, an upper bound. Neighbours are counted within 1.32 times the cation's usual distance to its three nearest anions, and their means are over the cations. The mean bond length averages each kind of bond's median. The formation energy is from the elements' crystals and molecules, whose runs had their own cutoff and k-meshes, with no correction. The electrons' responses are plain r²SCAN's. ε∞ is from our DFT code, by perturbation theory on a 3×3×3 mesh, with the cells as VASP had relaxed them. The ions' part of κ is VASP's, with Born charges from a finite field at one k-point. The spectrum is VASP's, of independent electrons on a 3×3×3 mesh, with the empty bands raised by HSE06's shift. Tauc's line is fitted where α is 30,000 to 200,000 per cm, and no gap is given where it ends well below the cells' lowest transitions. The index is at 633 nm, from our DFT code's ε∞, with that spectrum's dispersion.", "check_against_measurements": {"summary": "Against measurements on dense films and bulk glasses of oxides and oxynitrides, this method's mean error, and its root-mean-square error in a change, were: density 1% low and 5% (45 cases); Young's modulus 18% low and 21% (29 cases); index 1% high and 3% (34 cases); dielectric constant κ 3% low and 37% (76 cases); Tauc gap 13% low and 23% (31 cases, and 1 with no value). Over amorphous materials of all sorts, they were 1% high and 2% for 50 bond lengths, and 1% high and 13% for 53 coordination numbers. No formation energy or thermal conductivity was compared. Those cases had ε∞ from VASP's finite field at one k-point, so the index and κ with our DFT code's ε∞ haven't been compared with measurements.", "properties": {"density": {"bar": "met", "least_change_taken_as_resolved": "12%"}, "Young's modulus": {"bar": "missed, with an error in a change of 21% (23% among films), against a bar of 11% and 64% for predicting no change", "least_change_taken_as_resolved": "26%"}, "refractive index": {"bar": "missed, with an error in a change of 4.1% among films, against a bar of 3.5% and 19% for predicting no change", "least_change_taken_as_resolved": "7%"}, "dielectric constant κ": {"bar": "missed, with an error in a change of 37% (45% among films), against a bar of 15% and 90% for predicting no change", "least_change_taken_as_resolved": "57%"}, "mean bond length": {"bar": "missed, with an error in a change of 2.7% among films, against a bar of 2% and 22% for predicting no change", "least_change_taken_as_resolved": "4%"}, "mean coordination number": {"bar": "missed, with an error in a change of 13% (15% among films), against a bar of 10% and 69% for predicting no change", "least_change_taken_as_resolved": "17%"}}}, "density_g_per_cm3": {"mean": 5.886, "standard_error": 0.047, "cells": 6}, "youngs_modulus_gpa": {"mean": 108.62, "standard_error": 3.6, "cells": 6}, "refractive_index": {"mean": 2.06, "standard_error": 0.005, "cells": 4}, "static_dielectric_constant": {"mean": 13.935, "standard_error": 0.233, "cells": 4}, "mean_coordination": {"mean": 4.791, "standard_error": 0.055, "cells": 6}, "mean_bond_length_angstrom": {"mean": 2.013, "standard_error": 0.004, "cells": 6}, "formation_energy_ev_per_atom": {"mean": -1.817, "standard_error": 0.004, "cells": 6}, "reuss_lower_bound_on_youngs_modulus_gpa": 101.651, "neighbours": {"Ga": {"O": {"number": 4.434, "median_distance_angstrom": 1.881}}, "In": {"O": {"number": 5.676, "median_distance_angstrom": 2.157}}, "O": {"Ga": {"number": 1.295, "median_distance_angstrom": 1.881}, "In": {"number": 1.189, "median_distance_angstrom": 2.157}, "Zn": {"number": 1.106, "median_distance_angstrom": 2.012}}, "Zn": {"O": {"number": 4.464, "median_distance_angstrom": 2.012}}}, "notes_on_the_results": {"remarks": ["HSE06's highest filled and lowest empty levels at Γ, which may be a defect's, lie 2.58, 2.78, 2.35, 2.35 eV apart in the cells. It puts the six levels on each side of the gap 1.22 eV further apart, on average, than r²SCAN does.", "No Tauc gap is given, since the fitted line ends below the cells' lowest transitions.", "The cells' own indices are 2.071, 2.045, 2.064, 2.060, and those cells' mean density is 5.943 g/cm³."]}, "run_times": ["r²SCAN response to a field in our DFT code, 4 runs (98 atoms): 24 to 29 s each on one H100."]}